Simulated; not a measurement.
{"formula": "Sb4S5Cl2", "space_group": "Pnma", "property": "Mössbauer parameters", "of": {"nucleus": "121Sb"}, "method": {"name": "r²SCAN+rVV10", "program": "dft", "known_error": "In our tests its isomer shifts missed 16 measured ones by 0.5 mm/s on average, and its quadrupole couplings missed 83 measured ones of various elements, three of them Sb's, by 10% in the median."}, "notes": ["The parameters are for atoms at rest. Velocities are for the γ ray of 37.13 keV. The coupling is eQVzz, for the ground level's tabulated quadrupole moment Q of −543 mb (Stone, IAEA, INDC(NDS)-0833, 2021). A site's number counts its element's sites in the structure's order.", "The isomer shift is against InSb, from the density at the nucleus by a straight line that is fitted to the measured shifts of 16 sites. In our tests that line put InSb itself at +0.47 mm/s, and not at zero. How well it ranks similar crystals hasn't been tested.", "Spin–orbit coupling is left out, which can move the gradients at and beside Sb. In our tests it moved some heavy elements' by next to nothing, and Bi's in Bi₂Se₃ by over half.", "Where the asymmetry is near 1, the signs and Vzz's axis say little.", "The remaining notes are on the crystal's structure and ground state.", "The gap in r²SCAN+rVV10 is typically 20 to 30% too narrow, by our tests."], "values": {"sites": {"Sb1": {"isomer_shift_mm_per_s": -5.63, "quadrupole_coupling_mm_per_s": -14.33, "Vzz_1e21_V_per_m2": 32.7, "asymmetry": 0.82, "Vzz_axis": "at 88° to its shortest bond (to S)"}, "Sb2": {"isomer_shift_mm_per_s": -5.16, "quadrupole_coupling_mm_per_s": 10.65, "Vzz_1e21_V_per_m2": -24.3, "asymmetry": 0.36, "Vzz_axis": "at 53° to its shortest bond (to S)"}, "Sb3": {"isomer_shift_mm_per_s": -5.15, "quadrupole_coupling_mm_per_s": 12.1, "Vzz_1e21_V_per_m2": -27.6, "asymmetry": 0.74, "Vzz_axis": "at 51° to its shortest bond (to S)"}}, "mean_isomer_shift_mm_per_s": -5.28}, "structure": {"cell": {"a": 10.712, "b": 9.508, "c": 11.179}, "sites": [["Sb", "4c", 0.0479, 0.25, 0.0559], ["Sb", "4c", 0.4513, 0.25, 0.0081], ["Sb", "8d", 0.2244, 0.0367, 0.6744], ["S", "4c", 0.1809, 0.25, 0.5365], ["S", "8d", 0.0111, 0.5559, 0.6537], ["S", "8d", 0.1788, 0.0504, 0.9889], ["Cl", "4c", 0.222, 0.25, 0.24], ["Cl", "4c", 0.4831, 0.25, 0.6652]], "relaxed_in": "r²SCAN+rVV10", "starting_structure": "a measured one from the Crystallography Open Database"}, "ground_state": {"method": "r²SCAN+rVV10", "program": "dft", "energy_above_hull_meV_per_atom": 0, "magnetic_order": "none"}, "notes_on_the_results": {"notes": ["By Löwdin's projections, Sb1's valence shell holds 1.85 s and 2.26 p electrons, of which the p orbital along the axis of Vzz holds 0.61 electrons, and the two across it 0.83 each on average; Sb2's valence shell holds 1.85 s and 2.36 p electrons, of which the p orbital along the axis of Vzz holds 0.94 electrons, and the two across it 0.71 each on average; Sb3's valence shell holds 1.83 s and 2.37 p electrons, of which the p orbital along the axis of Vzz holds 0.97 electrons, and the two across it 0.70 each on average. These counts move charge from anions to cations, so they compare only between sites with like neighbours, and to about 0.03 electron. In our tests such counts followed large changes of a gradient, but not always those of about 10%. In a few test crystals an s electron was worth about −19 mm/s of shift, and a p electron +1."]}, "run_times": {"this_property": ["r²SCAN+rVV10 single point with electric field gradients (44 atoms, 36 k-points): 28 s on 16 vCPUs (AMD EPYC).", "r²SCAN+rVV10 single point (44 atoms, 36 k-points): 66 s on 16 vCPUs (Intel Xeon).", "Together these used 25 vCPU-minutes."]}}